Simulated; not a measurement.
{"formula": "MnCo5Pt6", "space_group": "P2/m", "property": "magnetic ground state among collinear orders", "method": {"name": "r²SCAN", "program": "dft", "known_error": "On metals of V to Ni other than oxides and halides in our tests, it told rightly whether a magnet has a net moment or is an antiferromagnet in 82 of 96, made strong magnets' net moments 14% too large on average, and gave moments to 13 of 22 that have no magnetic order. Its competing phases and elements may have used any of our builds. Put on one zero, their energies agreed within 0.13 meV per atom in nine of ten, but about one magnetic run in fifty ended in another state."}, "notes": ["The moments are spins alone, and a site's is that within a sphere whose radius is about 0.4 of its atom's shortest bond.", "A label such as Co1 counts that element's sites, in the structure's order.", "The values with spin–orbit coupling rest on a further run, with no atom moved and the spins started along c. All the others leave it out.", "Moments that are too large can reverse the polarisation's sign, as they do in iron.", "r²SCAN puts the magnetic metals Cr, Fe and Co too low in energy beside many of their compounds, so one that has been made can seem unstable, most of all where that element is among its competing phases.", "In our tests r²SCAN made most magnetic metals' net moments too large, a few by over half. A weak moment can be several times too large, and even a large one may not be real."], "caution": "Some of these results are doubtful; see the notes after them.", "structure": {"cell": {"a": 4.606, "b": 5.417, "c": 6.58, "beta": 91.72}, "sites": [["Mn", "1a", 0, 0, 0], ["Co", "1b", 0, 0.5, 0], ["Co", "2m", 0.3308, 0, 0.6697], ["Co", "2n", 0.3234, 0.5, 0.6748], ["Pt", "2j", 0.5, 0.2526, 0], ["Pt", "4o", 0.1755, 0.2523, 0.3386]], "relaxed_in": "r²SCAN", "starting_structure": "a calculated one from the Alexandria database"}, "values": {"magnetic_order": "ferromagnetic", "kind_of_order_is_decided_in_this_method": true, "net_moment_μB_per_formula_unit": 16.58, "magnetisation_T": 1.18, "site_moments_μB": {"Mn": 3.89, "Co1": 2.19, "Co2": 2.18, "Co3": 2.28, "Pt1": 0.36, "Pt2": 0.36}, "spin_polarisation_at_fermi_level_percent": -50, "with_spin_orbit": {"sizes_of_spin_moments_μB": {"Mn": 3.87, "Co": 2.21, "Pt": 0.35}, "net_spin_moment_μB_per_formula_unit": 16.42}, "without_it_on_the_same_k_points": {"sizes_of_spin_moments_μB": {"Mn": 3.88, "Co": 2.21, "Pt": 0.36}, "net_spin_moment_μB_per_formula_unit": 16.47}, "list_of_orders": [{"order": "parallel spins", "energy_meV_per_magnetic_atom": 0}, {"order": "spins opposed in none of the Co1–Co3 pairs at 2.64 Å, none of the Co2–Mn pairs at 2.69 Å, none of the Co1–Mn pairs at 2.71 Å, none of the Co2–Co2 pairs at 2.75 Å and all of the Co3–Co3 pairs at 3.71 Å", "energy_meV_per_magnetic_atom": 13.8}, {"order": "spins opposed in none of the Co1–Co3 pairs at 2.64 Å, none of the Co2–Mn pairs at 2.69 Å, all of the Co1–Mn pairs at 2.71 Å, none of the Co2–Co2 pairs at 2.75 Å and none of the Co3–Co3 pairs at 3.71 Å", "energy_meV_per_magnetic_atom": 19.0}, {"order": "Co opposed to Mn (spins opposed in none of the Co1–Co3 pairs at 2.64 Å, all of the Co2–Mn pairs at 2.69 Å, all of the Co1–Mn pairs at 2.71 Å, none of the Co2–Co2 pairs at 2.75 Å and none of the Co3–Co3 pairs at 3.71 Å)", "energy_meV_per_magnetic_atom": 40}, {"order": "spins opposed in all of the Co1–Co3 pairs at 2.64 Å, none of the Co2–Mn pairs at 2.69 Å, all of the Co1–Mn pairs at 2.71 Å, none of the Co2–Co2 pairs at 2.75 Å and none of the Co3–Co3 pairs at 3.71 Å", "energy_meV_per_magnetic_atom": 54}]}, "ground_state": {"method": "r²SCAN", "program": "dft", "energy_above_hull_meV_per_atom": 32}, "notes_on_the_results": {"notes": ["By their coarse meshes of k-points, the list's energies can be several meV off.", "The polarisation is averaged over about 0.1 eV, and is negative since it favours the minority spin.", "This is the lowest state found from 38 collinear starts. The list's distances and energies, per Mn or Co atom, are from rougher runs with fewer k-points, on the structure relaxed from parallel spins. With the two compared states relaxed and with the full k-points, the best other state (spins opposed in none of the Co1–Co3 pairs at 2.64 Å, none of Co2–Mn at 2.69 Å, all of Co1–Mn at 2.71 Å, none of Co2–Co2 at 2.75 Å and none of Co3–Co3 at 3.71 Å) lies 7.8 meV per Mn or Co atom higher. The list leaves out further states, from +20 up.", "The best other state, which lay at +19.0 meV per Mn or Co atom in the rougher runs, has relaxed into a structure that differs from the ground state's by a strain of up to 1.8% and shifts of up to 0.06 Å. A start with parallel spins that is relaxed from there reaches no clearly lower form."]}}